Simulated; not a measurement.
{"formula": "WNiPd4", "space_group": "C2/c", "property": "magnetic ground state among collinear orders", "method": {"name": "r²SCAN", "program": "dft", "known_error": "On metals of V to Ni other than oxides and halides in our tests, it told rightly whether a magnet has a net moment or is an antiferromagnet in 82 of 96, made strong magnets' net moments 14% too large on average, and gave moments to 13 of 22 that have no magnetic order. Its competing phases and elements may have used any of our builds. Put on one zero, their energies agreed within 0.13 meV per atom in nine of ten, but about one magnetic run in fifty ended in another state."}, "notes": ["The moments are spins alone, and a site's is that within a sphere whose radius is about 0.4 of its atom's shortest bond.", "A label such as Pd1 counts that element's sites, in the structure's order.", "The values with spin–orbit coupling rest on a further run, with no atom moved and the spins started along c. All the others leave it out.", "Moments that are too large can reverse the polarisation's sign, as they do in iron.", "In our tests r²SCAN made most magnetic metals' net moments too large, a few by over half. A weak moment can be several times too large, and even a large one may not be real."], "caution": "Some of these results are doubtful; see the notes after them.", "structure": {"cell": {"a": 8.154, "b": 4.741, "c": 9.198, "beta": 106.75}, "sites": [["W", "4e", 0, 0.5846, 0.25], ["Ni", "4c", 0.25, 0.25, 0], ["Pd", "8f", 0.0795, 0.2585, 0.4969], ["Pd", "8f", 0.1696, 0.0729, 0.2502]], "relaxed_in": "r²SCAN", "starting_structure": "a calculated one from the Alexandria database"}, "values": {"magnetic_order": "ferromagnetic", "kind_of_order_is_decided_in_this_method": false, "net_moment_μB_per_formula_unit": 0.49, "magnetisation_T": 0.068, "site_moments_μB": {"Ni": 0.39, "Pd1": 0.03}, "spin_polarisation_at_fermi_level_percent": -16, "with_spin_orbit": {"sizes_of_spin_moments_μB": {"Ni": 0.0}, "net_spin_moment_μB_per_formula_unit": 0.0}, "without_it_on_the_same_k_points": {"sizes_of_spin_moments_μB": {"Ni": 0.18}, "net_spin_moment_μB_per_formula_unit": 0.2}, "list_of_orders": [{"order": "parallel spins", "energy_meV_per_magnetic_atom": 0}, {"order": "spins opposed in half of the Ni–Ni pairs at 4.72 Å and none at 5.19 Å", "energy_meV_per_magnetic_atom": 0.6}, {"order": "spins opposed in half of the Ni–Ni pairs at 4.72 Å and all at 5.19 Å", "energy_meV_per_magnetic_atom": 0.8}, {"order": "spins opposed in all of the Ni–Ni pairs at 4.72 Å and all at 5.19 Å", "energy_meV_per_magnetic_atom": 1.4}]}, "ground_state": {"method": "r²SCAN", "program": "dft", "energy_above_hull_meV_per_atom": 104}, "notes_on_the_results": {"notes": ["By their coarse meshes of k-points, the list's energies can be several meV off.", "The polarisation is averaged over about 0.1 eV, and is negative since it favours the minority spin.", "The magnetic order is undecided, since the lowest states are too close to rank with confidence. One of them has opposed spins and no net moment, and the values are for another. DFT often gives a metal weak moments that the real one lacks, so this one's may not be real.", "No state is clearly lower than this one, of those found from nine collinear starts. The list's distances and energies, per Ni, are from rougher runs with fewer k-points, on the structure relaxed from parallel spins. With the two compared states relaxed and with the full k-points, the best other state lies 0.1 meV per Ni lower. That is so slight that parallel spins are shown by convention. The list leaves out further states, from +2.5 up.", "Its states at the Fermi level have no value with spin–orbit coupling, since the ground state and the further runs with it and without it don't all have the same net moment, which may or may not be the coupling's doing.", "The moments vanish in a run with spin–orbit coupling, so the magnetic order that is given may exist only without it."]}}